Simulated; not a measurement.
{"material": "amorphous Hf₆₈Zr₂₃Al₉ oxide", "nominal_atomic_percent": {"Al": 3.05, "Hf": 23.01, "O": 66.16, "Zr": 7.78}, "how_its_cells_were_made": "The learned potential PET-MAD-S 1.6 cooled 6 melts of about 100 atoms (starting temperature 4200 to 4500 K) at 92 to 99 K/ps, with its pressure corrected to DFT's, to 45% of their starting temperature, and then to 300 K in a few ps. VASP, in r²SCAN+rVV10 without spin, then relaxed each glass's atoms and volume at 0 K. Springs kept the hot anions from pairing. So fast a quench leaves more disorder than a real glass has, and the composition may really crystallise or unmix.", "cells": 6, "density": {"method": "The volume that VASP's r²SCAN+rVV10 gave after the learned potential's quench.", "known_error": "It was 4% from the measured density (root mean square) in 45 oxide glasses and dense films.", "g_per_cm3": 8.02}, "thermal_conductivity": {"method": "Calculated by the harmonic theory of Allen and Feldman, in r²SCAN+rVV10 without spin, by our plane-wave PAW DFT code. That relaxed each cell's atoms again at its volume, to 0.003 eV/Å, and found its force constants by perturbation theory, at 500 eV and Γ. They were interpolated to 4×4×4 wavevectors, with the long-ranged forces of the Born charges. A mode's diffusivity sums its couplings to the others by the heat flux, and we gave that sum's delta function a Gaussian's standard deviation of 1.1 to 1.2 meV, which is four spacings of the lower half of the modes. The modes have Bose–Einstein statistics, and the structure is frozen at every temperature. Anharmonicity, the long free paths of sound waves, any electrons' heat and a film's interfaces are left out.", "known_error": "It usually reads low, and it failed its check on films. For about 55 bulk oxide glasses at room temperature, it gave a median 0.8 of the measured value, and 0.65 to 1.1 for eight in ten. About a quarter of those were measured as diffusivities, which we multiplied by our own heat capacities. For 19 oxide and nitride films the median was 0.8 too, but that range was 0.5 to 1.6, and it predicted the changes between one laboratory's films no better than assuming none. In–Zn and In–Ga–Zn oxides read 0.45 to 0.75, and no oxide of Hf or Zr could be checked. Other temperatures are nearly unchecked, and the cold values can be much lower still, as Si₃N₄'s was at 100 K.", "numerical_tests": "In tests on three to fourteen oxide cells each, other k-points, a higher cutoff or HSE06 moved the value at 300 K by under 2%. Twice the atoms moved Al₂O₃'s by 2%, and SiO₂'s by −1 ± 8%. VASP's force constants, with our own sum, agreed within 3% in two cells.", "at_300_k_w_per_m_k": 0.856, "its_standard_error_over_the_cells": 0.01, "by_cell_at_300_k_w_per_m_k": {"1": 0.847, "2": 0.858, "3": 0.912, "4": 0.862, "5": 0.811, "6": 0.846}, "thermal_diffusivity_at_300_k_mm2_per_s": 0.34, "by_temperature_w_per_m_k": {"100 K": 0.396, "150 K": 0.564, "200 K": 0.693, "250 K": 0.788, "300 K": 0.856, "400 K": 0.942, "500 K": 0.99, "600 K": 1.02}}, "minimum_thermal_conductivity": {"method": "Cahill and Pohl's formula, for comparison, with the speeds of sound from Voigt's averages of VASP's r²SCAN+rVV10 elastic constants. For those a learned potential proposed how the ions follow a strain.", "known_error": "For about 75 oxides and nitrides, the value at 300 K was a median 1.0 times the measured one, and 0.7 to 1.6 for eight in ten. Such cells' Young's moduli average about a fifth under the measured ones, so the speeds are probably a tenth low.", "longitudinal_and_transverse_speeds_km_per_s": [4.96, 2.64], "at_300_k_w_per_m_k": 0.95, "at_high_temperature_w_per_m_k": 1.1}, "thermodynamics": {"method": "Our harmonic sums over the same r²SCAN+rVV10 modes of our DFT code, at constant volume.", "known_error": "They weren't checked against measurements. They leave out anharmonicity, expansion, the glass transition and the configurational entropy.", "heat_capacity_j_per_g_k": {"100 K": 0.126, "150 K": 0.192, "200 K": 0.245, "250 K": 0.284, "300 K": 0.314, "400 K": 0.351, "500 K": 0.372, "600 K": 0.385}, "vibrational_entropy_at_300_k_j_per_k_and_mole_of_atoms": 19.4, "zero_point_energy_mev_per_atom": 69.5}, "vibrations": {"method": "Our sums over the same harmonic r²SCAN+rVV10 modes and Allen–Feldman diffusivities of our DFT code, with the cells pooled. A participation ratio is 1 where all atoms share a mode's energy equally.", "known_error": "They weren't checked against measurements. In four cells of various glasses, VASP's wavenumbers agreed within about 5 cm⁻¹ (root mean square). So small a cell describes the lowest band poorly, and overstates a localised mode's participation ratio.", "columns": ["per cent of the modes", "their mean diffusivity in mm²/s", "per cent of the conductivity at 300 K", "their mean participation ratio at Γ", "per cent of the infrared intensity at Γ, by the Born charges of every cell"], "by_wavenumber_per_cm": {"0 to 50": [1.6, 0.825, 5.2, 0.15, 0.1], "50 to 100": [7.1, 0.469, 12.9, 0.22, 0.6], "100 to 150": [9.4, 0.385, 13.8, 0.25, 1.3], "150 to 200": [8.2, 0.349, 10.6, 0.32, 2.5], "200 to 250": [8.1, 0.287, 8.3, 0.36, 6.2], "250 to 300": [7.7, 0.286, 7.5, 0.37, 11.0], "300 to 350": [7.3, 0.308, 7.2, 0.37, 14.2], "350 to 400": [7.0, 0.33, 7.0, 0.38, 15.2], "400 to 450": [7.2, 0.326, 6.6, 0.37, 11.4], "450 to 500": [7.1, 0.312, 5.7, 0.35, 10.1], "500 to 550": [6.6, 0.3, 4.7, 0.32, 9.2], "550 to 600": [5.7, 0.283, 3.5, 0.31, 6.1], "600 to 650": [4.3, 0.274, 2.3, 0.28, 4.3], "650 to 700": [3.7, 0.307, 2.0, 0.3, 2.3], "700 to 750": [3.6, 0.285, 1.6, 0.26, 2.3], "750 to 800": [3.1, 0.195, 0.8, 0.16, 1.4], "800 to 850": [1.9, 0.107, 0.3, 0.1, 1.4], "850 to 900": [0.3, 0.093, 0.0, 0.04, 0.2], "900 to 950": [0.1, 0.033, 0.0, 0.02, 0.2]}}, "dielectric_response": {"method": "Perturbation theory in r²SCAN+rVV10 by our DFT code, on a shifted 2×2×2 mesh, with the ions' part from the harmonic modes at Γ. One soft mode can dominate that part in a cell, so these are medians over every cell.", "known_error": "These weren't themselves checked against measurements. In 356 oxide cells both constants were a median 2% above those of a method in VASP, whose static constant erred by about 25% against measured oxides. That one was 1.6 to 1.8 times too high for five of nine films with much La or Zr, and only 0.4 to 0.6 of the four highest measured constants, those of Nb₂O₅, SrTa₂O₆, LaLuO₃ and a bismuth borate.", "electronic_dielectric_constant": 4.32, "static_dielectric_constant": 19.2, "mean_born_charges_e": {"Al": 3.0, "Hf": 4.98, "O": -2.47, "Zr": 5.07}}, "run_times": ["r²SCAN+rVV10 relaxation, perturbation theory with a field and Allen–Feldman sums in our DFT code, 6 runs (98 to 103 atoms): 710 to 837 s each on 16 vCPUs (AMD EPYC)."]}